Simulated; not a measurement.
{"formula": "Al2Sn(BO3)2F2", "space_group": "I4_1/amd", "property": "electric field gradients and quadrupole couplings", "method": {"name": "r²SCAN", "program": "dft", "known_error": "In our tests on 74 crystals, 83 quadrupole couplings of various elements lay typically 10% from the measured ones, and within 25% four times in five, though small ones can be far off."}, "notes": ["The gradients are for atoms at rest. Vzz is the tensor's principal value of largest size. A coupling is the size of eQVzz/h, for the isotope's tabulated quadrupole moment Q (Stone, IAEA, INDC(NDS)-0833, 2021). A site's number counts its element's sites in the structure's order.", "Spin–orbit coupling is left out, which can move the gradients at and beside Sn. In our tests it moved some heavy elements' by next to nothing, and Bi's in Bi₂Se₃ by over half.", "The remaining notes are on the crystal's structure and ground state.", "The gap in r²SCAN is typically 20 to 30% too narrow, by our tests."], "structure": {"origin_choice": 2, "cell": {"a": 11.868, "c": 10.301}, "sites": [["Al", "16f", 0.1229, 0, 0], ["Sn", "8e", 0, 0.25, 0.1565], ["B", "16h", 0, 0.0851, 0.7761], ["O", "16h", 0, 0.0138, 0.8801], ["O", "32i", 0.0957, 0.1276, 0.72], ["F", "16g", 0.2294, 0.4794, 0.875]], "relaxed_in": "r²SCAN", "starting_structure": "a measured one from the Crystallography Open Database"}, "values": {"sites": {"Al": {"Vzz_1e21_V_per_m2": -1.52, "asymmetry": 0.0, "Vzz_axis": "at right angles to c (towards a neighbouring O)", "isotope": "27Al", "quadrupole_coupling_size_MHz": 5.39, "highest_NQR_line_MHz": 1.62}, "Sn": {"Vzz_1e21_V_per_m2": -21.0, "asymmetry": 0.32}, "B": {"Vzz_1e21_V_per_m2": 2.54, "asymmetry": 0.02, "isotope": "11B", "quadrupole_coupling_size_MHz": 2.49, "highest_NQR_line_MHz": 1.24}, "O1": {"Vzz_1e21_V_per_m2": 6.42, "asymmetry": 0.21, "isotope": "17O", "quadrupole_coupling_size_MHz": 3.97, "highest_NQR_line_MHz": 1.18}, "O2": {"Vzz_1e21_V_per_m2": 5.21, "asymmetry": 0.54, "isotope": "17O", "quadrupole_coupling_size_MHz": 3.23, "highest_NQR_line_MHz": 0.921}, "F": {"Vzz_1e21_V_per_m2": 9.46, "asymmetry": 0.32}}}, "ground_state": {"method": "r²SCAN", "program": "dft", "energy_above_hull_meV_per_atom": 0, "magnetic_order": "none"}, "notes_on_the_results": {"notes": ["Among the atoms of Al, Vzz lies along 4 different directions.", "By Löwdin's projections, Al's p orbital along the axis of Vzz holds 0.42 electrons, and the two across it 0.36 each on average. These counts move charge from anions to cations, so they compare only between sites with like neighbours, and to about 0.03 electron. In our tests an imbalance of under 0.2 electron followed the gradient poorly."]}, "run_times": {"this_property": ["r²SCAN single point with electric field gradients (52 atoms, 4×4×4 k-mesh): 12 s on 16 vCPUs (AMD EPYC).", "r²SCAN single point (52 atoms, 4×4×4 k-mesh): 16 s on 16 vCPUs (AMD EPYC).", "Together these used 7.5 vCPU-minutes."]}}